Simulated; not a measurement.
{"formula": "HfZrTiNi3PdAs4", "space_group": "Pm", "property": "plasma frequency and Fermi velocity", "method": {"name": "r²SCAN", "program": "The DFT code and BoltzTraP2 26.3.1", "known_error": "In our tests on 28 metals, its plasma frequencies missed the measured ones by 13% in the median and were mostly too high, most of all in the magnets Fe and FeSn, at 1.7 and 2.6 times the measured."}, "notes": ["BoltzTraP2 interpolated the bands from 2352 irreducible k-points. The sums over the Fermi surface are at 300 K, without spin–orbit coupling. The plasma frequency is Drude's, unscreened. All electrons are taken to have one mean free path λ, which isn't calculated. Correlations that make electrons heavier are left out."], "caution": "Some of these results are doubtful; see the notes after them.", "values": {"plasma_frequency_eV": 0.86, "rms_fermi_velocity_1e5_m_per_s": 1.86, "resistivity_times_mean_free_path_1e-16_ohm_m2": 132, "lowest_plasma_frequency_eV": 0.6, "highest_plasma_frequency_eV": 1.05, "resistivity_times_mean_free_path_along_best_axis_1e-16_ohm_m2": 84.1, "resistivity_times_mean_free_path_along_worst_axis_1e-16_ohm_m2": 243}, "structure": {"cell": {"a": 6.352, "b": 3.8, "c": 7.248, "beta": 90.81}, "sites": [["Hf", "1a", 0, 0, 0], ["Zr", "1b", 0.0689, 0.5, 0.6176], ["Ti", "1a", 0.5078, 0, 0.1341], ["Ni", "1a", 0.3887, 0, 0.7503], ["Ni", "1a", 0.9152, 0, 0.3632], ["Ni", "1b", 0.1649, 0.5, 0.2501], ["Pd", "1b", 0.6829, 0.5, 0.8717], ["As", "1a", 0.3044, 0, 0.4267], ["As", "1a", 0.7644, 0, 0.6623], ["As", "1b", 0.2952, 0.5, 0.9428], ["As", "1b", 0.7763, 0.5, 0.2185]], "relaxed_in": "r²SCAN", "starting_structure": "a calculated one from the Open Quantum Materials Database"}, "ground_state": {"method": "r²SCAN", "program": "dft", "energy_above_hull_meV_per_atom": 29, "magnetic_order": "none"}, "notes_on_the_results": {"notes": ["The plasma frequency is 1.05 eV along b, 0.87 at 11° from [10−1] and 0.60 at 18° from [101], with a root mean square of 0.86. On their own k-mesh, these sums have 0.13 states per eV and atom at the Fermi level.", "The resistivity times λ is 84.1 × 10⁻¹⁶ Ω m² along b, 148 at 11° from [10−1] and 243 at 19° from [101], with a harmonic mean of 132.", "In this method it has few carriers, whose number rests on a slight overlap of the bands, so these figures are only rough."]}, "run_times": {"this_property": ["r²SCAN single point with band energies, 8 runs (11 atoms, 240 k-points): from 20 s (bands at 124 k-points) to 82 s (bands at 1,176 k-points) on 16 vCPUs (AMD EPYC), summing to 5.9 min.", "BoltzTraP2, band interpolation and Boltzmann transport, 4 runs (11 atoms, 4 bands): from 2 s (124 irreducible k-points) to 28 s (2,352 irreducible k-points) on 4 vCPUs (AMD EPYC), summing to 37 s.", "Together these used 97 vCPU-minutes."]}}